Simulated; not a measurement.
{"film": "NbSi2", "face": "NbSi₂(10-12)", "precursor": "Nb(CH3)3Cl2", "co_reactants": ["SiH2Cl2"], "about": "A calculated cycle of thermal atomic layer deposition (ALD), in growth on one face of the film itself, so it says nothing of nucleation on another material. Its values are calculated, and use a measurement only where they say so. The precursor and the process may never have been tried, and volatility wasn't calculated. * marks an adsorbed species, (g) a gas and (s) a solid. Formulas show which atoms are joined, and no multiple bonds.", "caveat": "In rev-vdW-DF2's tests of this slab with Cl, CO and an adatom, a finer k-mesh than the energies' moved an energy of adsorption by up to 0.006 eV (0.5%), a wider cell (where the site was the same) by 0.01 eV (1.0%), and more held layers by 0.03 eV (2.5%), where the percentages are of those energies' mean size.", "series": ["Thermal ALD on NbSi₂(10-12) with SiH2Cl2, in which the metal's precursor changes", "Thermal ALD on NbSi₂(10-12) from Nb(CH3)3Cl2, in which the co-reactant changes", "Thermal ALD from Nb(CH3)3Cl2 and SiH2Cl2, in which the film or its face changes"], "conditions": "Nb(CH3)3Cl2 at 10 Pa for 2 s, then SiH2Cl2 at 100 Pa for 10 s, each followed by 5 s in vacuum.", "method": {"slab": "The slab was cut from the crystal at rev-vdW-DF2's lattice (a = 4.810, c = 6.607 Å), and is 7.6 Å thick, with its lowest 52% of atoms held and Si outermost. In rev-vdW-DF2 it had the lowest surface energy, by only 1 to 3%, of 24 endings of 6 low-index faces that aren't polar, each in its smallest cell, at chemical potentials midway between those of the film's equilibria with its two neighbouring solids.", "dft": "Plane-wave PAW DFT in our DFT code. Each adsorbed fragment and each step was calculated alone on a slab about 11 to 14 Å wide. Learned potentials proposed poses and paths, and rev-vdW-DF2 gave the structures and the adsorbates' harmonic vibrations. r²SCAN+rVV10, optB88-vdW and RPBE are single points on those. optB88-vdW is close kin to rev-vdW-DF2, so their agreement shows little. RPBE has no dispersion, and can leave a molecule unbound on those structures, which acts as a false barrier to its landing, so its kinetics means little for bulky precursors.", "network": "The steps were listed by rule: the loss of each ligand, the scissions of small fragments, chosen transfers of H and of ligands, and the ways to volatile products. A step outside that list may be faster. A metal complex or silane that any of our cycles doses is taken only in the pose in which it lands, even where a step makes it on the face. Some have a form that is lower by 0.2 to about 2 eV, so such a step can be far too slow. No step here joins C* to C2*, which can matter. ", "rates": "Harmonic transition-state theory, on the adsorbates' own modes less a saddle's lowest, with those under 50 cm⁻¹ raised to that, and ideal gases with their full entropy. There's no tunnelling, and equivalent paths count once. Diffusion and a molecule's landing in its adsorbed state are assumed to have no barrier. An atom joins or leaves a solid, with no barrier, as a bare adatom. On a flat face a lone one usually lies well above the solid, so the last ligand may leave more easily at a real step or island. A metal atom can also do so with one of the face's O, as at a kink, and in a further run with one halogen. Either can give etching, which may or may not be real. Where DFT's layers of a compound film's own elements, or of Al or Zn, gather into islands, atoms also pass straight between those and the solids, which can speed etching as well as growth, though a step's values are a lone adatom's. Other atoms first have to leave theirs.", "simulation": "Our own mean-field rate equations, with 15 sites a nm² and nothing fitted to measurements, ran from the clean face for up to 100 cycles. Residues can go on building up for thousands, so even a growth that isn't marked as still changing may later fall, or stop. By-products never return, one with a metal, Si or B but no C or H leaves no faster than its vapour pressure in that functional allows (where it isn't also a reactant, and the calculated solids and 100 Pa of O2 can make it up; RPBE's is often many powers of ten above the others', and can give false etching), and the face keeps its structure. In a cycle, residues stay on top and block the face, and a solid that their chemical potentials favour is only noted. The precursor was also run by itself, on the steps that all its cycles on this face share, and once more with its metal's carbides, nitrides, oxides and phosphides free to grow and one atomic layer of the film within reach. Any carbon of its own can also become graphite, with no barrier, in a third such run, and in no other. In those three its own O, and its N except on a nitride, are crowded as its other fragments are. No other solid has a surface of its own, so the model can miss the growth of an oxide that ends a real window. The cycles ended sooner only where they repeated exactly, or were very slow to integrate. Any others are marked as still changing if their deposit varied by over 5% plus 0.005 atoms a nm² in the last 30, unless they swing. A swing's mean can depend on the time steps. The metal and each calculated compound of the film's two elements can grow, with no barrier to nucleation or to mixing, though a bare metal atom reaches a compound only through its pure solid, and one atomic layer of the earlier film can react in each cycle, or in the whole of a reactant's run by itself. Many windows rest on that depth. Si or B that nothing takes up stays adsorbed, so its dose limits itself by assumption. Bare foreign adatoms that are under 1e-20 a site name no solid, unless the face also holds islands of them, or bare carbon chains.", "crowding": "A fragment's binding weakens as in DFT's layers of it, or of one with the same two or more atoms other than H, and steeply beyond the densest, which a small cell can make too sharp for a large ligand. Any other, and NH3, is raised by the layer's spreading pressure times its van der Waals footprint, and if it's volatile by at most its binding. Any attraction in DFT's layers is left out, unless single atoms gather into islands. A gas with a calculated vapour pressure counts as volatile above 1e-4 Pa, a sharp switch that can itself start or stop the growth. Only this cycle's own layers lend their curves, so another cycle on this face may crowd the same fragment differently. A molecule that may lie on top of the layer takes almost no room, so one that evaporates slowly can pile up past a layer. A metal complex's saddle is raised as its reactants are, and any other by the mean of its two sides. There are no hydrogen bonds between unlike species, so NH3 and H2O are hindered too much. In 5678 of our rev-vdW-DF2 calculations of a fragment or a saddle in a layer of another, made after this rule was chosen, the mean rise was 0.52 eV, and 0.80 eV by this rule, whose mean error was 0.50 eV (77% of the rises' mean size). 40% of those layers were of O, CO, Cl or F, and 75% on pure metals. A full layer can jam, since a step's products need their whole size in it, which can give a false lack of growth. Growth can be very sensitive to those sizes: making one residue 7% smaller cut one cycle's a hundredfold, and giving fragments that differ only in H their own sizes, in place of one, moved some onsets by over 200 K, in several functionals alike. The model also assumes that H crowds only H, that bare metal atoms crowd only each other, that a co-reactant's own O, N, halogen, Si, B, Al or Zn species crowd only each other (but for O beside a halide or oxide precursor), and that all the rest crowd each other. In DFT's layers those groups do crowd each other. The assumption stands in for a real layer's defects and for reactions on top of it, so the groups' amounts can add up to more than a real face holds. One further run has a single group."}, "checks_against_measurements": ["This model missed our pass mark against published processes (70% of each outcome right, and temperatures within 50 K, better than guessing their median and 75% in order). So did an earlier version, whose cases guided its changes. It ran at its own doses, on flat faces, and is fitted to no case, but wasn't built blind to any. Growth counted, self-limited or not, at any temperature that the paper tried, unless one foreign solid stayed favoured. The figures are rev-vdW-DF2's. Its new cases are too few for a pass. Of 6 processes that grew the metal, it grew it in 3, but all of those are just old cases with one more dose. In 6 that grew an oxide or a nitride, it grew no metal, but nothing else either. For 7 precursors, its temperatures of decomposition were a mean 219 K from the published ones (42% of the absolute temperature; +162 K with its sign), or 120 K (23%; +40 K) if their carbon can become graphite, against 85 K for guessing their median. Many of the published ones are only upper bounds, and one is disputed. On the old cases, which are no test of the changes, it grew the metal in 19 of the 24 that did (RPBE in 4, and rev-vdW-DF2 in 2 if every adsorbate crowds every other), and wrongly in 3 of the 11 that didn't. It was off by 78 K (16%; +58 K) in 18 lowest reported temperatures of growth, against 47 K for guessing, and by 267 K (50%; +255 K) in 8 of decomposition, or 126 K (24%; +37 K) with graphite, against 86 K. Temperatures outside 50 to 650 °C count as those ends, and without graphite 9 of the 15 precursors didn't decompose below 650 °C. Most of the processes that grew the metal burn the ligands of Ru, Rh or Ir, and none confirms the model's growth from a chloride, or of a silicide or an aluminide.", "Against the tabulated enthalpies of 26 whole reactions of 12 precursors (halides, carbonyls and RuO₄), for each molecule of precursor, the mean absolute error was 1.57 eV (47% of the mean size) in rev-vdW-DF2, 1.59 (47%) in r²SCAN+rVV10, 1.94 (57%) in optB88-vdW and 1.76 (52%) in RPBE. Every one was too far uphill in every method, so the methods' spread doesn't show this error. VASP repeated three of them in all but RPBE, and was a further 0.05 to 0.36 eV uphill (2% to 13% of the error). In rev-vdW-DF2, 93 differences between them of over 0.3 eV (5.1 on average) were 15% off, and 95% had the right sign. So rev-vdW-DF2 missed our pass mark (0.5 eV and 15%). For 3 that burn two precursors' ligands, the mean absolute error was 5.53 eV (8.9% of the mean size) in rev-vdW-DF2, 4.46 (7.1%) in r²SCAN+rVV10, 5.67 (9.1%) in optB88-vdW and 4.88 (7.8%) in RPBE. So rev-vdW-DF2 missed our pass mark (the same).", "Against 15 barriers of small molecules on Ru, Rh, Ir and NiAl, derived from measurements (three are those of functionals that match molecular beams, one of them RPBE), the mean absolute error was 0.41 eV (46% of the mean size) in rev-vdW-DF2, 0.50 (55%) in r²SCAN+rVV10, 0.35 (39%) in optB88-vdW and 0.16 (18%) in RPBE. On average rev-vdW-DF2 put the 7 from the gas 0.56 eV (77%) too low, the 5 splittings on the surface 0.29 eV (31%) too low and the 3 recombinations 0.28 eV (22%) too high. In rev-vdW-DF2, 29 differences between them of over 0.2 eV (0.87 on average) were 58% off, and 86% had the right sign. So rev-vdW-DF2 missed our pass mark (0.2 eV and 25%, with differences under 50% off and 85% right in sign). RPBE met it. Trends between faces are barely tested. No measured case had a halogen, a precursor or a large ligand, or was on Mo or a silicide.", "Against 9 binding energies of H, O and small molecules on Ru, Rh and Ir, derived from measurements, the mean absolute error was 0.33 eV (29% of the mean size) in rev-vdW-DF2, 0.49 (43%) in r²SCAN+rVV10, 0.33 (29%) in optB88-vdW and 0.29 (25%) in RPBE. In rev-vdW-DF2, all of them were too strong. RPBE's error is mostly that of NH₃ and two alkanes, which it binds too weakly or not at all. In rev-vdW-DF2, 7 differences between them of over 0.2 eV (0.61 on average) were 25% off, and 100% had the right sign. So rev-vdW-DF2 missed our pass mark (0.2 eV and 25%, with differences under 50% off and 85% right in sign). Trends between faces are barely tested. No measured case had a halogen, a precursor or a large ligand, or was on Mo or a compound."], "this_network": {"fragments": 61, "steps": {"with a saddle": 91, "with an estimated top": 6, "dropped, since a fragment of theirs falls apart by itself": 1}, "layers": 12}, "how_steps_are_given": "Each functional's list is the reaction energy and the barrier (electronic, in eV), and log10 of the rate constant per second at 200, 300 and 400 °C. All are for the bare face, and count from reactants that lie apart, so crowding changes them. A rate is the constant times each reactant's coverage, and a landing's is for one site at its dose's pressure. The bonds and the prefactor are rev-vdW-DF2's, and the prefactor goes with the electronic barrier at 300 °C. The lists of fastest steps rank only scissions, chosen transfers and desorption, and not additions or most other reverse steps, which may be faster.", "cycle": {"simulation": "rev-vdW-DF2's at 375 °C", "outcome": "self-limited growth; the precursor by itself deposits more if its residues can form NbC", "its last cycle's balance for each Nb atom, to two figures, without traces but with side reactions, which an endless supply of gas can make huge": "1.9 Nb(CH3)3Cl2(g) + 26000 SiH2Cl2(g) → 0.97 NbSi2(s) + 0.31 NbCl5(g) + 0.57 NbCl4(g) + 0.24 SiCl3CH3(g) + 16 SiCl4(g) + 2000 SiHCl3(g) + 21000 SiCl2(g) + 0.31 SiH3CH3(g) + 0.11 C2H4(g) + 2900 SiH3Cl(g) + 2.3 C2H2(g) + 20000 H2(g) + SiH4(g) + 0.24 CH4(g) + 880 HCl(g)", "route": "One closed route along that cycle's net flows, for one unit of NbSi2. Others run beside it, so its net reaction needn't be the balance.", "net": {"reaction": "Nb(CH3)3Cl2(g) + 5/2 SiH2Cl2(g) → NbSi2(s) + 1/2 SiCl4(g) + 3/2 C2H2(g) + 3 H2(g) + 5 HCl(g)", "electronic energy, and free energy at 200, 300 and 400 °C with each gas at 1 bar, in eV": {"rev-vdW-DF2": [5.85, 1.64, 0.9, 0.15], "r²SCAN+rVV10": [6.68, 2.47, 1.73, 0.98], "optB88-vdW": [6.5, 2.29, 1.55, 0.8], "RPBE": [5.94, 1.72, 0.98, 0.24]}, "agreement": "The functionals agree on the sign at 300 °C, where they differ by up to 0.83 eV, or 64% of its mean size.", "by_other_methods": {"about": "Enthalpy at 298 K, partly from measurement. The gases and the solid's free atoms are in each method, in Gaussians, with rev-vdW-DF2's vibrations. The atoms condense by their elements' measured enthalpies of sublimation (CRC Handbook, 2000), and a compound forms from its elements in rev-vdW-DF2. It has no spin–orbit coupling, whose lowering of a heavy atom would put deposition further downhill. No rate or simulation uses it. Against the tabulated enthalpies of 12 reductions of gaseous halides and oxides by H₂, the mean absolute error was 0.46 eV (20% of the mean size) in ωB97M-V, 0.55 (23%) in ωB97M(2) and 0.35 (15%) in CCSD(T). So ωB97M-V missed our pass mark (0.5 eV and 15%). On the 26 reactions by which the slabs' methods were checked, the mean absolute error was 0.72 eV (21% of the mean size) in ωB97M-V, 0.85 (25%) in ωB97M(2) and 0.32 (9.4%) in CCSD(T). On the 3 that burn ligands, the mean absolute error was 1.68 eV (2.7% of the mean size) in ωB97M-V, 1.68 (2.7%) in ωB97M(2) and 0.32 (2.1%) in CCSD(T) (on the 1 that gave a value). No scored case had Rh or Ir.", "enthalpy_at_25_°C_eV": {"CCSD(T)": 4.39, "ωB97M-V": 4.63, "ωB97M(2)": 4.66}}}, "doses": [{"dose": "Nb(CH3)3Cl2", "sum": "3/7 NbSi2(s) + Nb(CH3)3Cl2(g) → 2/7 Nb5Si3(s) + 3/2 C2H2(g) + 3 H2(g) + 2 Cl*", "steps": [{"step": "Nb(CH3)3Cl2(g) → Nb(CH3)3Cl2*", "rev-vdW-DF2": [-1.72, 0.0, 3.7, 3.7, 3.7], "r²SCAN+rVV10": [-1.68, 0.0, 3.7, 3.7, 3.7], "optB88-vdW": [-1.56, 0.0, 3.7, 3.7, 3.7], "RPBE": [0.41, 0.41, -9.9, -9.0, -8.2]}, {"step": "Nb(CH3)3Cl2* → Nb(CH3)2Cl2* + CH3*", "rev-vdW-DF2": [-1.55, 0.16, 11.4, 11.7, 11.9], "r²SCAN+rVV10": [-1.71, 0.17, 11.3, 11.7, 11.9], "optB88-vdW": [-1.53, 0.16, 11.4, 11.7, 11.9], "RPBE": [-1.63, 0.15, 11.6, 11.9, 12.1], "bonds_at_the_saddle": "Nb–C 3.10 Å", "log10_prefactor": 13.2}, {"step": "Nb(CH3)2Cl2* → Nb(CH3)Cl2* + CH3*", "note": "Its top isn't a converged saddle, but is held where a learned potential's was.", "rev-vdW-DF2": [-1.06, 0.02, 12.5, 12.6, 12.6], "r²SCAN+rVV10": [-1.36, 0.02, 12.5, 12.6, 12.6], "optB88-vdW": [-1.02, 0.01, 12.7, 12.7, 12.7], "RPBE": [-1.37, 0.01, 12.7, 12.7, 12.7], "log10_prefactor": 12.8}, {"step": "Nb(CH3)Cl2* → NbCl2* + CH3*", "rev-vdW-DF2": [-0.48, 0.7, 6.0, 7.3, 8.2], "r²SCAN+rVV10": [-0.35, 0.87, 4.2, 5.8, 6.9], "optB88-vdW": [-0.44, 0.72, 5.8, 7.1, 8.0], "RPBE": [-0.1, 0.56, 7.5, 8.5, 9.3], "bonds_at_the_saddle": "Nb–C 3.29 Å", "log10_prefactor": 13.4}, {"step": "NbCl2* → NbCl* + Cl*", "rev-vdW-DF2": [-0.12, 0.34, 9.9, 10.5, 11.0], "r²SCAN+rVV10": [-0.27, 0.25, 10.8, 11.3, 11.6], "optB88-vdW": [-0.09, 0.31, 10.2, 10.7, 11.1], "RPBE": [-0.66, 0.0, 13.0, 13.1, 13.1], "bonds_at_the_saddle": "Nb–Cl 3.38 Å", "log10_prefactor": 13.5}, {"step": "NbCl* → Nb* + Cl*", "rev-vdW-DF2": [0.78, 1.2, -0.6, 1.6, 3.2], "r²SCAN+rVV10": [0.58, 1.29, -1.5, 0.9, 2.6], "optB88-vdW": [0.82, 1.22, -0.8, 1.4, 3.0], "RPBE": [1.02, 1.38, -2.5, 0.1, 1.9], "bonds_at_the_saddle": "Nb–Cl 3.40 Å", "log10_prefactor": 12.2}, {"step": "CH3* → CH2* + H*", "times": "3", "rev-vdW-DF2": [0.09, 0.91, 4.4, 5.9, 6.9], "r²SCAN+rVV10": [0.06, 0.94, 4.1, 5.6, 6.7], "optB88-vdW": [0.11, 0.94, 4.1, 5.6, 6.7], "RPBE": [0.25, 0.93, 4.2, 5.7, 6.7], "bonds_at_the_saddle": "C–H 1.76 Å", "log10_prefactor": 13.9}, {"step": "CH2* → CH* + H*", "times": "3", "rev-vdW-DF2": [-0.16, 0.54, 8.4, 9.2, 9.8], "r²SCAN+rVV10": [-0.18, 0.64, 7.4, 8.4, 9.1], "optB88-vdW": [-0.17, 0.58, 8.0, 8.9, 9.5], "RPBE": [-0.1, 0.6, 7.8, 8.7, 9.4], "bonds_at_the_saddle": "C–H 1.62 Å", "log10_prefactor": 14.0}, {"step": "2 CH* → C2H2*", "times": "3/2", "rev-vdW-DF2": [0.37, 1.13, 1.4, 3.5, 5.0], "r²SCAN+rVV10": [0.37, 1.32, -0.6, 1.9, 3.6], "optB88-vdW": [0.4, 1.22, 0.5, 2.7, 4.3], "RPBE": [0.22, 1.16, 1.1, 3.3, 4.8], "bonds_at_the_saddle": "C–C 1.82 Å", "log10_prefactor": 13.4}, {"step": "C2H2* → C2H2(g)", "times": "3/2", "rev-vdW-DF2": [2.67, 2.67, -10.6, -5.8, -2.4], "r²SCAN+rVV10": [2.96, 2.96, -13.6, -8.3, -4.5], "optB88-vdW": [2.61, 2.61, -9.9, -5.2, -1.9], "RPBE": [2.07, 2.07, -4.2, -0.5, 2.1], "log10_prefactor": 17.8}, {"step": "2 H* → H2*", "times": "3", "note": "Its top is the highest of several saddles.", "rev-vdW-DF2": [0.68, 1.35, -0.7, 1.9, 3.7], "r²SCAN+rVV10": [0.78, 1.51, -2.5, 0.4, 2.5], "optB88-vdW": [0.68, 1.31, -0.3, 2.2, 4.0], "RPBE": [0.61, 1.27, 0.1, 2.6, 4.3], "bonds_at_the_saddle": "H–H 0.77 Å", "log10_prefactor": 13.7}, {"step": "H2* → H2(g)", "times": "3", "rev-vdW-DF2": [0.23, 0.23, 13.0, 13.1, 13.1], "r²SCAN+rVV10": [0.3, 0.3, 12.4, 12.8, 13.1], "optB88-vdW": [0.16, 0.16, 13.0, 13.1, 13.1], "RPBE": [0.02, 0.02, 13.0, 13.1, 13.1], "log10_prefactor": 15.1}, {"step": "Nb* → Nb(s)", "reaction_energy_eV": {"rev-vdW-DF2": -0.3, "r²SCAN+rVV10": 0.05, "optB88-vdW": -0.34, "RPBE": -0.16}}, {"step": "5/7 NbSi2(s) → 1/7 Nb5Si3(s) + Si*", "times": "2", "reaction_energy_eV": {"rev-vdW-DF2": 0.27, "r²SCAN+rVV10": 0.28, "optB88-vdW": 0.15, "RPBE": 0.23}}, {"step": "1/2 Nb(s) + Si* → 1/2 NbSi2(s)", "times": "2", "reaction_energy_eV": {"rev-vdW-DF2": -0.68, "r²SCAN+rVV10": -0.78, "optB88-vdW": -0.56, "RPBE": -0.66}}]}, {"dose": "SiH2Cl2", "sum": "2/7 Nb5Si3(s) + 5/2 SiH2Cl2(g) + 2 Cl* → 10/7 NbSi2(s) + 1/2 SiCl4(g) + 5 HCl(g)", "steps": [{"step": "SiH2Cl2(g) → SiH2Cl2*", "times": "5/2", "rev-vdW-DF2": [-0.94, 0.0, 4.9, 4.9, 4.8], "r²SCAN+rVV10": [-0.94, 0.0, 4.9, 4.9, 4.8], "optB88-vdW": [-0.79, 0.0, 4.9, 4.9, 4.8], "RPBE": [-0.02, 0.0, 1.1, 1.1, 1.2]}, {"step": "SiH2Cl2* → SiHCl2* + H*", "times": "5/2", "rev-vdW-DF2": [-0.41, 0.02, 13.0, 13.1, 13.1], "r²SCAN+rVV10": [-0.52, 0.03, 13.0, 13.1, 13.1], "optB88-vdW": [-0.5, 0.04, 13.0, 13.1, 13.1], "RPBE": [-0.42, 0.03, 13.0, 13.1, 13.1], "bonds_at_the_saddle": "Si–H 1.95 Å", "log10_prefactor": 13.3}, {"step": "SiHCl2* → SiHCl* + Cl*", "times": "2", "rev-vdW-DF2": [-0.68, 0.09, 11.5, 11.6, 11.7], "r²SCAN+rVV10": [-0.69, 0.17, 10.6, 10.9, 11.1], "optB88-vdW": [-0.52, 0.22, 10.1, 10.5, 10.8], "RPBE": [-0.63, 0.23, 10.0, 10.4, 10.7], "bonds_at_the_saddle": "Si–Cl 2.40 Å", "log10_prefactor": 12.4}, {"step": "SiHCl2* → SiCl2* + H*", "times": "1/2", "rev-vdW-DF2": [0.28, 11.2, 11.6, 11.9], "r²SCAN+rVV10": [-0.22, 0.41, 9.7, 10.4, 10.9], "optB88-vdW": [-0.19, 0.41, 9.7, 10.4, 10.9], "RPBE": [-0.26, 0.33, 10.6, 11.1, 11.5], "bonds_at_the_saddle": "Si–H 2.16 Å", "log10_prefactor": 14.0}, {"step": "SiHCl* → SiCl* + H*", "times": "2", "rev-vdW-DF2": [-0.41, 0.05, 12.8, 12.9, 12.9], "r²SCAN+rVV10": [-0.5, 0.04, 12.9, 13.0, 13.0], "optB88-vdW": [-0.42, 0.06, 12.8, 12.8, 12.9], "RPBE": [-0.32, 0.14, 11.9, 12.1, 12.3], "bonds_at_the_saddle": "Si–H 1.94 Å", "log10_prefactor": 13.3}, {"step": "SiCl* → Cl* + Si*", "times": "2", "rev-vdW-DF2": [-0.1, 0.69, 5.3, 6.6, 7.5], "r²SCAN+rVV10": [-0.1, 0.89, 3.1, 4.8, 5.9], "optB88-vdW": [-0.16, 0.71, 5.1, 6.4, 7.3], "RPBE": [0.0, 0.83, 3.8, 5.3, 6.4], "bonds_at_the_saddle": "Si–Cl 2.62 Å", "log10_prefactor": 12.6}, {"step": "SiCl2* + Cl* → SiCl3*", "times": "1/2", "rev-vdW-DF2": [0.39, 0.51, 6.9, 7.9, 8.5], "r²SCAN+rVV10": [0.5, 0.65, 5.4, 6.6, 7.5], "optB88-vdW": [0.38, 0.53, 6.7, 7.7, 8.4], "RPBE": [0.44, 0.64, 5.6, 6.8, 7.6], "bonds_at_the_saddle": "Cl–Si 2.42 Å", "log10_prefactor": 12.4}, {"step": "SiCl3* + Cl* → SiCl4*", "times": "1/2", "rev-vdW-DF2": [1.19, 1.64, -4.9, -1.8, 0.3], "r²SCAN+rVV10": [1.1, 1.64, -4.9, -1.8, 0.3], "optB88-vdW": [1.06, 1.55, -4.0, -1.1, 0.9], "RPBE": [0.57, 1.34, -1.7, 0.8, 2.6], "bonds_at_the_saddle": "Si–Cl 2.17 Å", "log10_prefactor": 12.6}, {"step": "SiCl4* → SiCl4(g)", "times": "1/2", "rev-vdW-DF2": [0.41, 0.41, 12.0, 12.5, 12.9], "r²SCAN+rVV10": [0.41, 0.41, 11.9, 12.5, 12.8], "optB88-vdW": [0.52, 0.52, 10.8, 11.6, 12.1], "RPBE": [-0.22, 0.0, 13.0, 13.1, 13.1], "log10_prefactor": 16.1}, {"step": "1/7 Nb5Si3(s) + Si* → 5/7 NbSi2(s)", "times": "2", "reaction_energy_eV": {"rev-vdW-DF2": -0.27, "r²SCAN+rVV10": -0.28, "optB88-vdW": -0.15, "RPBE": -0.23}}, {"step": "Cl* + H* → HCl*", "times": "5", "rev-vdW-DF2": [1.67, 1.72, -4.6, -1.4, 0.9], "r²SCAN+rVV10": [1.86, 1.88, -6.3, -2.8, -0.3], "optB88-vdW": [1.62, 1.7, -4.4, -1.2, 1.0], "RPBE": [1.36, 1.48, -2.0, 0.8, 2.7], "bonds_at_the_saddle": "Cl–H 1.36 Å", "log10_prefactor": 13.7}, {"step": "HCl* → HCl(g)", "times": "5", "rev-vdW-DF2": [0.23, 0.23, 11.8, 12.1, 12.3], "r²SCAN+rVV10": [0.23, 0.23, 11.9, 12.1, 12.3], "optB88-vdW": [0.27, 0.27, 11.4, 11.8, 12.0], "RPBE": [-0.02, 0.0, 13.0, 13.1, 13.1], "log10_prefactor": 14.1}]}]}, "competing_reactions": {"fastest_steps_of_each_reactant_and_ligand": {"Nb(CH3)3Cl2*": [{"step": "Nb(CH3)3Cl2* → Nb(CH3)2Cl2* + CH3*", "values": "as above"}, {"step": "Nb(CH3)3Cl2* → Nb(CH3)3Cl* + Cl*", "rev-vdW-DF2": [-0.61, 0.26, 10.9, 11.4, 11.7], "r²SCAN+rVV10": [-0.8, 0.27, 10.9, 11.3, 11.7], "optB88-vdW": [-0.46, 0.27, 10.9, 11.3, 11.7], "RPBE": [-0.93, 0.19, 11.7, 12.0, 12.3], "bonds_at_the_saddle": "Nb–Cl 3.38 Å", "log10_prefactor": 13.7}, {"step": "Nb(CH3)3Cl2* → Nb(CH2)(CH3)2Cl2* + H*", "rev-vdW-DF2": [-0.79, 0.49, 9.0, 9.7, 10.2], "r²SCAN+rVV10": [-0.95, 0.53, 8.6, 9.3, 9.9], "optB88-vdW": [-0.72, 0.5, 8.9, 9.6, 10.1], "RPBE": [-1.09, 0.51, 8.7, 9.5, 10.0], "bonds_at_the_saddle": "C–H 1.76 Å", "log10_prefactor": 14.0}, {"step": "Nb(CH3)3Cl2* → Nb(CH3)3Cl2(g)", "rev-vdW-DF2": [1.72, 1.72, 4.0, 7.0, 9.1], "r²SCAN+rVV10": [1.68, 1.68, 4.4, 7.4, 9.4], "optB88-vdW": [1.56, 1.56, 5.6, 8.4, 10.2], "RPBE": [-0.41, 0.0, 13.0, 13.1, 13.1], "log10_prefactor": 22.1}], "SiH2Cl2*": [{"step": "SiH2Cl2* → SiHCl2* + H*", "values": "as above"}, {"step": "SiH2Cl2* → SiH2Cl* + Cl*", "rev-vdW-DF2": [-0.71, 10.3, 10.7, 10.9], "r²SCAN+rVV10": [-0.79, 0.19, 10.5, 10.8, 11.1], "optB88-vdW": [-0.64, 0.26, 9.8, 10.3, 10.6], "RPBE": [-0.6, 10.3, 10.7, 11.0], "bonds_at_the_saddle": "Cl–Si 2.58 Å", "log10_prefactor": 12.5}, {"step": "SiH2Cl2* → SiH2Cl2(g)", "rev-vdW-DF2": [0.94, 0.94, 7.1, 8.7, 9.9], "r²SCAN+rVV10": [0.94, 0.94, 7.1, 8.8, 9.9], "optB88-vdW": [0.79, 0.79, 8.7, 10.1, 11.0], "RPBE": [0.02, 0.02, 13.0, 13.1, 13.1], "log10_prefactor": 17.0}], "CH3*": [{"step": "CH3* → CH2* + H*", "values": "as above"}, {"step": "CH3* → CH3(g)", "rev-vdW-DF2": [2.55, 2.55, -9.3, -4.8, -1.7], "r²SCAN+rVV10": [2.52, 2.52, -8.9, -4.5, -1.4], "optB88-vdW": [2.48, 2.48, -8.6, -4.2, -1.1], "RPBE": [2.03, 2.03, -3.7, -0.2, 2.3], "log10_prefactor": 17.7}]}, "the_precursor_alone": {"about": "One dose and purge of the precursor on the clean face at 400 °C, in rev-vdW-DF2's simulation.", "gases_given_off_less_taken_up_per_nm2": {"H2(g)": 12, "Nb(CH3)3Cl2(g)": -3.5, "C2H2(g)": 2.4, "HCl(g)": 0.98, "SiCl2(g)": 0.75, "NbCl4(g)": 0.12, "C2H4(g)": 0.086}, "left_on_each_nm2": {"SiCl*": 2.7, "CHC*": 1.9, "Cl*": 1.2, "C2*": 0.81, "Si*": 0.59, "SiCH3*": 0.14}, "one_of_its_routes": "3/7 NbSi2(s) + Nb(CH3)3Cl2(g) → 2/7 Nb5Si3(s) + 3/2 C2H2(g) + 3 H2(g) + 2 Cl*", "steps": [{"step": "Nb(CH3)3Cl2(g) → Nb(CH3)3Cl2*", "values": "as above"}, {"step": "Nb(CH3)3Cl2* → Nb(CH3)2Cl2* + CH3*", "values": "as above"}, {"step": "Nb(CH3)2Cl2* → Nb(CH3)Cl2* + CH3*", "values": "as above"}, {"step": "Nb(CH3)Cl2* → Nb(CH3)Cl* + Cl*", "rev-vdW-DF2": [-0.02, 0.52, 7.6, 8.5, 9.2], "r²SCAN+rVV10": [0.04, 0.71, 5.6, 6.9, 7.8], "optB88-vdW": [0.04, 0.55, 7.3, 8.3, 9.0], "RPBE": [-0.12, 0.46, 8.2, 9.1, 9.7], "bonds_at_the_saddle": "Nb–Cl 3.41 Å", "log10_prefactor": 13.1}, {"step": "Nb(CH3)Cl* → NbCl* + CH3*", "rev-vdW-DF2": [-0.58, 0.57, 7.2, 8.3, 9.0], "r²SCAN+rVV10": [-0.67, 0.68, 6.0, 7.3, 8.2], "optB88-vdW": [-0.57, 0.53, 7.6, 8.6, 9.3], "RPBE": [-0.64, 0.5, 7.9, 8.9, 9.5], "bonds_at_the_saddle": "Nb–C 3.50 Å", "log10_prefactor": 13.3}, {"step": "NbCl* → Nb* + Cl*", "values": "as above"}, {"step": "CH3* → CH2* + H*", "times": "3", "values": "as above"}, {"step": "CH2* → CH* + H*", "times": "3", "values": "as above"}, {"step": "2 CH* → C2H2*", "times": "3/2", "values": "as above"}, {"step": "C2H2* → C2H2(g)", "times": "3/2", "values": "as above"}, {"step": "2 H* → H2*", "times": "3", "values": "as above"}, {"step": "H2* → H2(g)", "times": "3", "values": "as above"}, {"step": "Nb* → Nb(s)", "values": "as above"}, {"step": "5/7 NbSi2(s) → 1/7 Nb5Si3(s) + Si*", "times": "2", "values": "as above"}, {"step": "1/2 Nb(s) + Si* → 1/2 NbSi2(s)", "times": "2", "values": "as above"}]}, "by_thermodynamics": {"about": "Each reactant's most favourable overall reaction by itself or with the film, whatever its rate, among the calculated solids and this network's gases, by rev-vdW-DF2's free energy at 300 °C.", "Nb(CH3)3Cl2": {"reaction": "5/6 NbSi2(s) + Nb(CH3)3Cl2(g) → 11/6 NbC(s) + 7/6 SiC(s) + 1/2 SiCl4(g) + 9/2 H2(g)", "electronic energy, and free energy at 200, 300 and 400 °C with each gas at 1 bar, in eV": {"rev-vdW-DF2": [-1.34, -3.97, -4.34, -4.73], "r²SCAN+rVV10": [-1.01, -3.64, -4.01, -4.39], "optB88-vdW": [-1.41, -4.04, -4.41, -4.79], "RPBE": [0.0, -2.62, -3.0, -3.38]}, "agreement": "The functionals agree on the sign at 300 °C, where they differ by up to 1.41 eV, or 36% of its mean size."}, "SiH2Cl2": {"reaction": "SiH2Cl2(g) → 1/2 Si(s) + 1/2 SiCl4(g) + H2(g)", "electronic energy, and free energy at 200, 300 and 400 °C with each gas at 1 bar, in eV": {"rev-vdW-DF2": [-0.11, -0.29, -0.31, -0.35], "r²SCAN+rVV10": [-0.09, -0.27, -0.3, -0.33], "optB88-vdW": [-0.08, -0.26, -0.29, -0.32], "RPBE": [0.05, -0.13, -0.16, -0.19]}, "agreement": "The functionals agree on the sign at 300 °C, where they differ by up to 0.15 eV, or 57% of its mean size."}}, "decomposition_in_the_gas": {"method": "Single points in Gaussian bases in our DFT code, on PBE0-D3(BJ) structures, for the single steps that a search with the learned potential OrbMol-v2 found likeliest. Saddles have transition-state theory's rates, and bonds that break without one a ceiling, from rejoining at every collision. The rates are for 10 Pa of the vapour in 100 Pa of N2, and are forward ones alone, so less is lost where the products rejoin. Surfaces, chains and routes of several steps aren't counted, and can be far faster. Against 5 measured rates of silanes' and aluminium alkyls' eliminations at high pressure, the rates were off by a mean factor of 18.1 in ωB97M-V, 19.8 in PBE0-D3(BJ) and 86.0 in r²SCAN-D4. As free-energy barriers, in ωB97M-V, 8 differences between them of over 0.2 eV (0.68 on average) were 29% off, and 100% had the right sign. So ωB97M-V missed our pass mark (tenfold, with differences under 50% off and 85% right in sign). No transition metal's rate was checked, nor the slowing at low pressure. These rates aren't in the simulation.", "Nb(CH3)3Cl2": {"fastest_at_400_°C": "Nb(CH3)3Cl2 → Nb(CH3)2Cl2 + CH3", "doubts": ["The total lacks Nb(CH3)3Cl2 → Nb(CH3)Cl2 + C2H6, which has no rate but may be faster."], "log10 of a ceiling on the calculated channels' forward rate per second at 200, 300 and 400 °C": {"ωB97M-V": [-1.5, 2.0, 4.1], "PBE0-D3(BJ)": [-1.5, 2.0, 4.1], "r²SCAN-D4": [-1.4, 2.1, 4.1], "ωB97M(2)": [-2.2, 1.2, 3.6], "CCSD(T)": [-1.9, 1.4, 3.7]}}, "SiH2Cl2": {"fastest_at_400_°C": "SiH2Cl2 → SiHCl + HCl", "log10 of the calculated channels' forward rate per second at 200, 300 and 400 °C": {"ωB97M-V": [-18.9, -13.3, -9.4], "PBE0-D3(BJ)": [-17.4, -12.1, -8.4], "r²SCAN-D4": [-18.2, -12.7, -8.9], "ωB97M(2)": [-19.7, -14.0, -10.0], "CCSD(T)": [-19.3, -13.6, -9.7]}}}}, "simulated_growth": {"about": "Simulated every 25 °C. Growth is the metal's atoms a nm² in the last cycle, and counts from 0.15. It's unlimited, as in chemical vapour deposition, if it's over 30 or if a dose of the precursor by itself still deposits over a quarter as much after 200 to 1,900 s of it, on the shared steps, which lack any traps or routes that this cycle's add. That deposit may then still be changing, by tenfold or more. What one reactant deposits otherwise is named at about that share, and etching is a net loss of the metal. Such rates assume an endless supply of gas. Self-limited growth needn't be saturated, since the cycle may clear the residues that stop a reactant by itself. A window is where growth is self-limited, the metal's share of the deposit is within 9 at.% of the film's, the precursor doesn't go on depositing with its residues, and no foreign solid is named. One is named only if it's favoured at the end of every dose (in unlimited growth, of the precursor's), among the elements and the incomplete set of compounds, nearly all binary, that were calculated. The face also has to hold over one atom a nm² of each of its foreign elements, even if only in whole ligands, so a solid may be favoured within a window too. Of several, the one that gains most for each of its atoms is named, though another may be more stable. All four functionals put every checked deposition from a halide, a carbonyl or RuO4 too far uphill, by about half of its enthalpy's mean size, so a lack of growth, or etching, may be false even where they agree.", "doubt": "Any metal from the precursor by itself grows at this compound face's rates, though it would soon cover the face, so such growth may be false. The precursor's carbon has no sink in the model's main runs, so any that stays shuts the face, and limits the growth by assumption. A lack of deposition by the precursor alone, or a window's upper end, is therefore no sign that it's stable. In the other limit, if its carbon can also become graphite with no barrier, which may be too easy, the precursor alone first goes on depositing at 300 °C in rev-vdW-DF2. Only bare C atoms and chains become graphite, so any other fragments can jam the face, and delay that by over 100 K. Up to 400 °C the film is etched as NbCl5 in only some functionals (375 °C in optB88-vdW), so that may be their error. Up to 400 °C the film is etched as NbCl4 in only some functionals (400 °C in optB88-vdW), so that may be their error. Near or below the simulated amounts of Cl*, DFT's layers rebuild the face or react, so their saturation is unsure, and a real face may go on reacting.", "rev-vdW-DF2": {"outcomes": {"50 °C": "no growth of NbSi2, with solid NbC favoured", "75 to 225 °C": "no growth of NbSi2, with solid C favoured", "250 to 300 °C": "no growth of NbSi2", "325 to 650 °C": "self-limited growth; the precursor by itself deposits more if its residues can form NbC"}, "°C": [100, 150, 200, 250, 300, 350, 400], "Nb in a cycle": [0, 0, 0, -0.028, 0.1, 0.69, 1.6], "Si in a cycle": [0, 0, 0, -0.056, 1.4, 3.1], "Nb from the precursor alone, with no sink for its carbon": [0, 0.017, 0.015, 0.03, 0, 0.0051, 0.0069], "the same if its residues can form solids": [0, 0.017, 0.025, 0.038, 0.15, 0.45, 1.3], "Nb from the precursor alone, if its residues can form solids, and its carbon graphite, with no barrier": [0, 0.017, 0, 0.019, 0.2, 1.1, 4.1], "C left in broken ligands by its first dose": [5.2, 6.1, 6.7, 6.9, 6.8, 6.3, 5.5], "at_300_°C_where_the_cycles_give_no_growth": {"left_on_each_nm2": {"Cl*": 5.7, "SiCl*": 3.9, "Si*": 0.15, "SiCH3*": 0.061}, "most_limiting_step": "Nb(CH3)3Cl2* → Nb(CH3)2Cl2* + CH3*, in the dose and purge of Nb(CH3)3Cl2. Its barrier on the bare face is 0.16 eV. Made ten times faster both ways, it raises the growth a few cycles later from 0.1 to 0.52, the most of 50 tried that pile up no residue. Over the last 20 of 200 more cycles the mean growth is 0.52 with that haste, and 0.1 without."}}, "r²SCAN+rVV10": {"outcomes": {"50 °C": "no growth of NbSi2, with solid NbC favoured", "75 to 200 °C": "no growth of NbSi2, with solid SiC favoured", "225 to 250 °C": "no growth of NbSi2, with solid C favoured", "275 to 325 °C": "no growth of NbSi2, with solid SiC favoured", "350 °C": "self-limited growth, with solid SiC favoured", "400 °C": "self-limited growth, with solid SiC favoured", "425 °C": "self-limited growth", "450 to 525 °C": "self-limited growth, with solid SiC favoured; the precursor by itself deposits more if its residues can form NbC", "550 to 650 °C": "self-limited growth; the precursor by itself deposits more if its residues can form NbC"}, "°C": [100, 150, 200, 250, 300, 350, 400], "Nb in a cycle": [0, 0, 0, 0.0089, 0.034, 0.16, 2.4], "Si in a cycle": [0, 0, 0, 0.018, 0.068, 0.33, 4.8], "Nb from the precursor alone, with no sink for its carbon": [0, 0.01, 0, 0.013, 0.018, 0, 0], "the same if its residues can form solids": [0, 0.01, 0, 0.026, 0.024, 0.073, 0.26], "Nb from the precursor alone, if its residues can form solids, and its carbon graphite, with no barrier": [0, 0.01, 0, 0.021, 0.0096, 0.13, 0.66], "still_changing_in_the_last_cycle": "75 °C", "C left in broken ligands by its first dose": [4.7, 5.1, 5.6, 6.7, 6.6, 6.5, 6.2], "at_325_°C_where_the_cycles_give_no_growth": {"left_on_each_nm2": {"Cl*": 6.1, "SiCl*": 2.9, "SiCH3*": 2.2, "Si*": 0.51}, "most_limiting_step": "Cl* + H* → HCl*, in the dose and purge of SiH2Cl2. Its barrier on the bare face is 1.88 eV. Made ten times faster both ways, it raises the growth a few cycles later from 0.077 to 1.3, the most of 39 tried that pile up no residue. Over the last 20 of 200 more cycles the mean growth is 1.1 with that haste, and 0.077 without."}}, "optB88-vdW": {"outcomes": {"50 to 200 °C": "no growth of NbSi2, with solid C favoured", "225 °C": "no growth of NbSi2, with solid SiC favoured", "250 to 275 °C": "no growth of NbSi2", "350 °C": "self-limited growth; the precursor by itself deposits more if its residues can form NbC", "375 to 400 °C": "etching; the precursor by itself deposits more if its residues can form NbC", "425 °C": "etching; a dose converts or removes nearly all of the main solid within reach, so the amounts may depend on that assumed depth; the precursor by itself deposits more if its residues can form NbC", "450 to 575 °C": "self-limited growth; the precursor by itself deposits more if its residues can form NbC", "600 to 625 °C": "self-limited growth; a dose converts or removes nearly all of the main solid within reach, so the amounts may depend on that assumed depth; the precursor by itself deposits more if its residues can form NbC", "650 °C": "self-limited growth; the precursor by itself deposits more if its residues can form NbC"}, "°C": [100, 150, 200, 250, 300, 350, 400], "Nb in a cycle": [0, 0, 0, -0.019, 0.18, 0.22, -4.5], "Si in a cycle": [0, 0, 0, -0.038, 0.36, 0.41, -8.9], "Nb from the precursor alone, with no sink for its carbon": [0, 0.019, 0.009, 0.02, 0, 0, 0], "the same if its residues can form solids": [0, 0.019, 0.023, 0.024, 0.083, 0.23, 0.66], "Nb from the precursor alone, if its residues can form solids, and its carbon graphite, with no barrier": [0, 0.019, 0.015, 0.022, 0.15, 0.73, 2.5], "C left in broken ligands by its first dose": [4.6, 5.6, 6.5, 7.0, 6.7, 6.1, 5.5], "at_275_°C_where_the_cycles_give_no_growth": {"left_on_each_nm2": {"Cl*": 5.8, "SiCl*": 3.8, "Si*": 0.28, "SiCH3*": 0.057}, "most_limiting_step": "Nb(CH3)3Cl2* → Nb(CH3)2Cl2* + CH3*, in the dose and purge of Nb(CH3)3Cl2. Its barrier on the bare face is 0.16 eV. Made ten times faster both ways, it raises the growth a few cycles later from -0.029 to 0.26, the most of 50 tried that pile up no residue. Over the last 20 of 200 more cycles the mean growth is 0.26 with that haste, and -0.029 without."}}, "RPBE": {"outcomes": {"50 to 650 °C": "no growth of NbSi2"}, "°C": [100, 150, 200, 250, 300, 350, 400], "Nb in a cycle": [0, -0.015, -0.023, 0, 0, 0, 0], "Si in a cycle": [-0.006, -0.031, -0.046, 0, 0, 0, 0], "Nb from the precursor alone, with no sink for its carbon": [0, 0, 0, 0, 0, 0, 0], "Nb from the precursor alone, if its residues can form solids, and its carbon graphite, with no barrier": [0, 0, 0, 0, 0, 0, 0], "where_the_film_loses_almost_only_Si,_which_can't_last": "100 °C", "C left in broken ligands by its first dose": [0, 0, 0, 0, 0, 0, 0], "at_400_°C_where_the_cycles_give_no_growth": {"left_on_each_nm2": {"Si*": 9.9}, "most_limiting_step": "Nb(CH3)3Cl2* → Nb(CH3)3Cl* + Cl*, in the dose and purge of Nb(CH3)3Cl2. Its barrier on the bare face is 0.19 eV. Made ten times faster both ways, it raises the growth a few cycles later from 3.1e-08 to 1e-07, the most of 35 tried that pile up no residue. Over the last 20 of 200 more cycles the mean growth is 1e-07 with that haste, and 3.1e-08 without."}}, "rev-vdW-DF2, if every adsorbate crowds every other": {"50 °C": "no growth of NbSi2", "75 to 175 °C": "no growth of NbSi2, with solid C favoured", "200 to 225 °C": "no growth of NbSi2", "250 to 275 °C": "etching", "300 °C": "etching; the precursor by itself deposits more if its residues can form NbC", "325 to 550 °C": "etching; a dose converts or removes nearly all of the main solid within reach, so the amounts may depend on that assumed depth; the precursor by itself deposits more if its residues can form NbC", "575 to 625 °C": "self-limited growth; a dose converts or removes nearly all of the main solid within reach, so the amounts may depend on that assumed depth; the precursor by itself deposits more if its residues can form NbC", "650 °C": "no growth of NbSi2; the precursor by itself deposits more if its residues can form NbC"}, "rev-vdW-DF2, if a metal atom can join or leave the film with one halogen, as at a kink": {"50 to 150 °C": "no growth of NbSi2, with solid C favoured", "175 to 200 °C": "etching, with solid C favoured", "225 to 250 °C": "etching, with solid C favoured; a dose converts or removes nearly all of the main solid within reach, so the amounts may depend on that assumed depth", "275 to 300 °C": "etching; a dose converts or removes nearly all of the main solid within reach, so the amounts may depend on that assumed depth", "325 to 425 °C": "etching; a dose converts or removes nearly all of the main solid within reach, so the amounts may depend on that assumed depth; the precursor by itself deposits more if its residues can form NbC", "450 to 650 °C": "self-limited growth; the precursor by itself deposits more if its residues can form NbC"}}, "one_simulated_cycle": {"about": "Cycle 4 of rev-vdW-DF2's simulation at 375 °C, on each nm². Only the largest amounts are given.", "doses": [{"dose": "Nb(CH3)3Cl2", "gases_given_off_less_taken_up": {"H2(g)": 6.7, "Nb(CH3)3Cl2(g)": -2.0, "HCl(g)": 1.4, "SiCl2(g)": 1.3, "C2H2(g)": 0.79, "NbCl4(g)": 0.55, "NbCl5(g)": 0.17}, "left_after_its_purge": {"SiCl*": 3.5, "Cl*": 1.8, "CHC*": 1.8, "C2*": 0.45, "Si*": 0.36}, "change_in_solids": {"NbSi2(s)": -1.6, "Nb5Si3(s)": 0.5, "Nb3Si2(s)": 0.13}}, {"dose": "SiH2Cl2", "gases_given_off_less_taken_up": {"SiH2Cl2(g)": -28000, "SiCl2(g)": 23000, "H2(g)": 22000, "SiH3Cl(g)": 3200, "SiHCl3(g)": 2200, "HCl(g)": 960, "SiCl4(g)": 17}, "left_after_its_purge": {"Cl*": 5.2, "SiCl*": 3.5, "Si*": 0.5}, "change_in_solids": {"NbSi2(s)": 2.6, "Nb5Si3(s)": -0.49, "Nb3Si2(s)": -0.13}}]}, "simulated_window_up_to_400_°C": {"rev-vdW-DF2": "none", "r²SCAN+rVV10": "375 °C", "optB88-vdW": "300 to 325 °C", "RPBE": "none", "agreement": "The functionals disagree on whether there is one.", "rev-vdW-DF2, if every adsorbate crowds every other": "none", "rev-vdW-DF2, if a metal atom can join or leave the film with one halogen, as at a kink": "none", "what the precursor's own deposition leaves of each window if its carbon can also become graphite with no barrier": {"r²SCAN+rVV10": "none", "optB88-vdW": "300 °C"}, "self-limited growth, without the window's other conditions": {"rev-vdW-DF2": "325 to 400 °C", "r²SCAN+rVV10": "350 to 400 °C", "optB88-vdW": "300 to 350 °C", "RPBE": "none"}}}